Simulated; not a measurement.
{"series": "Loss of an alkene from OEt in MMe3(OEt), in the gas", "what_changes": "the central atom, M", "about": "These values are gathered from the members' own records, and the series may have further members that aren't given here. A pair of members is compared in the methods that have both. The methods disagree on it if two put it in opposite orders, each by more than any stated margin, and it's otherwise too close to tell if one is within that margin. Signs are counted likewise. A percentage is null where the mean size is within the margin. Agreement between methods doesn't show that they're right.", "quantities": [{"quantity": "the reaction's enthalpy at 298 K, in kJ/mol", "methods_and_checks": ["Single points, in Gaussian bases, on PBE0-D3(BJ) structures, with shared vibrational and spin–orbit terms. CCSD(T) is in a triple-zeta basis, with MP2's correction to quadruple zeta. A member may never have been made. The check that follows covers only the members that are marked as within it. On 16 measured enthalpies of reductive elimination (of H2, CH4, SiH4 or a halogen, mostly from groups 13 and 14), ωB97M-V is off by a mean of 11 kJ/mol (3.7%), and passes the marks that were set beforehand."], "members": [{"member": "SiMe3(OEt)", "ωB97M-V": 57.3, "PBE0-D3(BJ)": 69.3, "r²SCAN-D4": 62.6, "ωB97M(2)": 58.4, "CCSD(T)": 52.2}, {"member": "GeMe3(OEt)", "ωB97M-V": 57.5, "PBE0-D3(BJ)": 69.5, "r²SCAN-D4": 63.5, "ωB97M(2)": 59.0, "CCSD(T)": 53.4}, {"member": "SnMe3(OEt)", "ωB97M-V": 54.7, "PBE0-D3(BJ)": 67.4, "r²SCAN-D4": 61.1, "ωB97M(2)": 56.3, "CCSD(T)": 51.1}], "agreement": {"margin": 4.0, "all methods": {"on_each_member's_sign": {"agree": 3, "disagree": 0}, "on_each_pair's_order": {"agree": 0, "disagree": 0, "too_close_to_tell": 3}}, "PBE0-D3(BJ) against ωB97M-V": {"on_each_member's_sign": {"agree": 3, "disagree": 0}, "on_each_pair's_order": {"agree": 0, "disagree": 0, "too_close_to_tell": 3}, "mean_difference": 12.2, "mean_absolute_difference_as_percent_of_the_mean_size": 21.7, "mean_absolute_difference_in_changes_between_members_as_percent_of_their_mean_size": null}, "r²SCAN-D4 against ωB97M-V": {"on_each_member's_sign": {"agree": 3, "disagree": 0}, "on_each_pair's_order": {"agree": 0, "disagree": 0, "too_close_to_tell": 3}, "mean_difference": 5.9, "mean_absolute_difference_as_percent_of_the_mean_size": 10.4, "mean_absolute_difference_in_changes_between_members_as_percent_of_their_mean_size": null}, "ωB97M(2) against ωB97M-V": {"on_each_member's_sign": {"agree": 3, "disagree": 0}, "on_each_pair's_order": {"agree": 0, "disagree": 0, "too_close_to_tell": 3}, "mean_difference": 1.4, "mean_absolute_difference_as_percent_of_the_mean_size": 2.5, "mean_absolute_difference_in_changes_between_members_as_percent_of_their_mean_size": null}, "CCSD(T) against ωB97M-V": {"on_each_member's_sign": {"agree": 3, "disagree": 0}, "on_each_pair's_order": {"agree": 0, "disagree": 0, "too_close_to_tell": 3}, "mean_difference": -4.27, "mean_absolute_difference_as_percent_of_the_mean_size": 7.6, "mean_absolute_difference_in_changes_between_members_as_percent_of_their_mean_size": null}}}, {"quantity": "the saddle point's enthalpy over the separate reactants at 298 K, in kJ/mol", "methods_and_checks": ["Single points, in Gaussian bases, on PBE0-D3(BJ) structures, with shared vibrational and spin–orbit terms. CCSD(T) is in a triple-zeta basis, with MP2's correction to quadruple zeta. A member may never have been made. The check that follows covers only the members that are marked as within it. A check on 9 measured activation energies (of β-hydride elimination from alkyls of B, Al and Ga, and of the decay of SiH4, Si2H6 and GeH4) missed its marks, as only 5 gave a saddle in PBE0. With ωB97M-V added for such saddles, 9 of the same cases give one, and ωB97M-V is off by a mean of 10 kJ/mol (6.3%), and most on Si2H6, whose saddle lies under its products. Its changes between like molecules are 83% off, and too few are clear for a verdict."], "members": [{"member": "SiMe3(OEt)", "ωB97M-V": 267.0, "PBE0-D3(BJ)": 262.9, "r²SCAN-D4": 248.5, "ωB97M(2)": 268.5, "CCSD(T)": 270.3}, {"member": "GeMe3(OEt)", "ωB97M-V": 262.9, "PBE0-D3(BJ)": 258.5, "r²SCAN-D4": 247.9, "ωB97M(2)": 264.7, "CCSD(T)": 266.1}, {"member": "SnMe3(OEt)", "ωB97M-V": 254.2, "PBE0-D3(BJ)": 248.6, "r²SCAN-D4": 240.6, "ωB97M(2)": 256.2, "CCSD(T)": 256.9}], "agreement": {"margin": 4.0, "all methods": {"on_each_member's_sign": {"agree": 3, "disagree": 0}, "on_each_pair's_order": {"agree": 2, "disagree": 0, "too_close_to_tell": 1}}, "PBE0-D3(BJ) against ωB97M-V": {"on_each_member's_sign": {"agree": 3, "disagree": 0}, "on_each_pair's_order": {"agree": 3, "disagree": 0}, "mean_difference": -4.7, "mean_absolute_difference_as_percent_of_the_mean_size": 1.8, "mean_absolute_difference_in_changes_between_members_as_percent_of_their_mean_size": 11.7}, "r²SCAN-D4 against ωB97M-V": {"on_each_member's_sign": {"agree": 3, "disagree": 0}, "on_each_pair's_order": {"agree": 2, "disagree": 0, "too_close_to_tell": 1}, "mean_difference": -15.7, "mean_absolute_difference_as_percent_of_the_mean_size": 6.0, "mean_absolute_difference_in_changes_between_members_as_percent_of_their_mean_size": 38.3}, "ωB97M(2) against ωB97M-V": {"on_each_member's_sign": {"agree": 3, "disagree": 0}, "on_each_pair's_order": {"agree": 2, "disagree": 0, "too_close_to_tell": 1}, "mean_difference": 1.77, "mean_absolute_difference_as_percent_of_the_mean_size": 0.7, "mean_absolute_difference_in_changes_between_members_as_percent_of_their_mean_size": 3.9}, "CCSD(T) against ωB97M-V": {"on_each_member's_sign": {"agree": 3, "disagree": 0}, "on_each_pair's_order": {"agree": 3, "disagree": 0}, "mean_difference": 3.07, "mean_absolute_difference_as_percent_of_the_mean_size": 1.2, "mean_absolute_difference_in_changes_between_members_as_percent_of_their_mean_size": 4.7}}}]}